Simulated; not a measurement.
{"formula": "ScCu2Ge2", "space_group": "I4/mmm", "property": "orbital make-up of the electronic states", "method": {"name": "r²SCAN, with Löwdin's projections of the states", "program": "our DFT code", "known_error": "In our tests on 61 crystals, our DFT code and VASP agreed within 0.05 eV on a centre and 1 point on a share nine times in ten, but another choice of orbitals often changes a share by 10 to 60% of itself, and typically moves a centre by 0.1 eV, or by 0.3 for an early metal's d and 0.7 for a metal's p."}, "notes": ["Our DFT code projects the states on free atoms' orbitals, made orthogonal by Löwdin's method, and our own script averages over energy, so counts and shares are approximate.", "A shell's centre is the mean energy of the middle 80% of its filled states, over all its element's atoms, and its marks are the means around their 10% and 90% points. Its count includes its share of the bonds, so a formally empty shell has one too.", "Energies are from the Fermi level, and states are counted down to −12 eV, or −17 for Sc 3d, Ge 4s and Ge 4p. A shell may have gaps between its marks, so its centre is a mean and needn't be a level. Weight in a distant band can pull a mark far out, and the centre too.", "Densities of states are of both spins, and are converged to about 5%, except beside narrow peaks and in dips. Those at the Fermi level are averaged over about 0.1 eV, so beside a steep edge they take in its tail.", "The rest of the states lies in shells that aren't named, such as most elements' outer s, or in no orbital, as between the atoms. Most metals' empty p shells aren't projected on, so their neighbours' counts and shares take in part of that weight.", "The d shell of Sc is wide enough to take in part of the neighbours' states, so its weight in the filled states and at the Fermi level can be too high."], "values": {"filled_shells": {"Sc 3d": {"electrons_per_atom": 1.9, "centre_eV": -2.23, "lower_mark_eV": -6.9, "upper_mark_eV": -0.4}, "Cu 3d": {"electrons_per_atom": 9.7, "centre_eV": -3.81, "lower_mark_eV": -4.9, "upper_mark_eV": -2.5}, "Ge 4s": {"electrons_per_atom": 1.4, "centre_eV": -9.7, "lower_mark_eV": -11.7, "upper_mark_eV": -3.8}, "Ge 4p": {"electrons_per_atom": 3.4, "centre_eV": -3.88, "lower_mark_eV": -7.3, "upper_mark_eV": -1.1}}, "states_at_the_fermi_level_per_eV_per_atom": 0.21, "mean_states_per_eV_per_atom_in_ranges_from_the_fermi_level": {"−1.5 to 0 eV": 0.37, "−0.3 to 0 eV": 0.22, "0 to 0.3 eV": 0.22, "0 to 1.5 eV": 0.37}, "shares_at_the_fermi_level_percent": {"Sc 3d": 46, "Ge 4p": 32, "Cu 3d": 12, "Ge 4s": 2, "the rest": 8}, "states_at_the_fermi_level_per_eV_per_atom_of_its_element": {"Sc 3d": 0.48, "Cu 3d": 0.063, "Ge 4s": 0.012, "Ge 4p": 0.16}}, "structure": {"cell": {"a": 3.878, "c": 10.397}, "sites": [["Sc", "2a", 0, 0, 0], ["Cu", "4d", 0, 0.5, 0.25], ["Ge", "4e", 0, 0, 0.3855]], "relaxed_in": "r²SCAN", "starting_structure": "a calculated one from the Alexandria database"}, "ground_state": {"method": "r²SCAN", "program": "our DFT code", "energy_above_hull_meV_per_atom": 43, "magnetic_order": "none"}, "notes_on_the_results": {"notes": ["Within 1.5 eV of the Fermi level the density of states, per eV and atom and averaged over about 0.1 eV, is highest (0.60) at −1.40 eV. Within 1.5 eV of the Fermi level it is lowest (0.21) at the Fermi level."]}, "run_times": {"this_property": ["Our DFT code, r²SCAN single point with density of states (5 atoms, 10×10×10 k-mesh, 18×18×18 k-mesh for the density of states): 31 s on 4 vCPUs (AMD EPYC)."]}}